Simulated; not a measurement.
{"formula": "Sr4InBi8", "space_group": "Pmm2", "property": "relaxed structure and formation energy", "method": {"name": "r²SCAN+rVV10", "program": "dft"}, "notes": ["A learned potential took the relaxation's first steps, and DFT finished it. No distortion of lower symmetry was looked for, except any that an order of spins or orbitals brings, so the crystal may be unstable against one.", "The values with spin–orbit coupling rest on a further run, with no atom moved. All the others leave it out.", "The hull is built from a list of measured and predicted phases of these elements, in the same method. Most of those were relaxed by a learned potential and then loosely by DFT, which in a few left the potential's cell as it was.", "Without spin–orbit coupling, which lowers free atoms of Tl, Pb, Bi and Po, the cohesive energy is too high.", "The states at the Fermi level are averaged over about 0.1 eV.", "A label such as Sr1 counts that element's sites, in the structure's order.", "The formation energy is relative to fcc Sr (ferromagnetic in r²SCAN+rVV10, unlike the real metal; the moments lower that metal by about 8 meV per Sr atom), fcc In and rhombohedral Bi.", "Our list of phases has no other structure of this formula, so none was compared."], "structure": {"cell": {"a": 4.584, "b": 4.988, "c": 19.161}, "sites": [["Sr", "1a", 0, 0, 0], ["Sr", "1b", 0, 0.5, 0.4603], ["Sr", "1c", 0.5, 0, 0.1851], ["Sr", "1d", 0.5, 0.5, 0.6811], ["In", "1a", 0, 0, 0.7551], ["Bi", "1a", 0, 0, 0.3292], ["Bi", "1a", 0, 0, 0.5999], ["Bi", "1b", 0, 0.5, 0.1544], ["Bi", "1b", 0, 0.5, 0.8556], ["Bi", "1c", 0.5, 0, 0.4801], ["Bi", "1c", 0.5, 0, 0.8589], ["Bi", "1d", 0.5, 0.5, 0.0395], ["Bi", "1d", 0.5, 0.5, 0.3142]], "relaxed_in": "r²SCAN+rVV10", "before_relaxation": {"source": "a calculated one from the Alexandria database", "space_group": "Pmm2", "cell": {"a": 4.677, "b": 5.025, "c": 19.282}, "sites": [["Sr", "1a", 0, 0, 0], ["Sr", "1b", 0, 0.5, 0.4598], ["Sr", "1c", 0.5, 0, 0.1821], ["Sr", "1d", 0.5, 0.5, 0.6809], ["In", "1a", 0, 0, 0.7533], ["Bi", "1a", 0, 0, 0.3269], ["Bi", "1a", 0, 0, 0.5971], ["Bi", "1b", 0, 0.5, 0.1535], ["Bi", "1b", 0, 0.5, 0.8566], ["Bi", "1c", 0.5, 0, 0.4772], ["Bi", "1c", 0.5, 0, 0.8575], ["Bi", "1d", 0.5, 0.5, 0.0368], ["Bi", "1d", 0.5, 0.5, 0.3134]]}}, "values": {"formation_energy_eV_per_atom": -0.604, "energy_above_hull_meV_per_atom": 77, "cohesive_energy_eV_per_atom": 2.97, "band_gap_eV": 0.0, "states_at_fermi_level_per_eV_per_atom": 0.33, "unenhanced_sommerfeld_coefficient_mJ_per_K2_per_mol_of_atoms": 0.77, "density_g_per_cm3": 8.1, "volume_Å3_per_atom": 33.71, "magnetic_order": "none", "formation_energy_with_spin_orbit_eV_per_atom": -0.608, "band_gap_with_spin_orbit_eV": 0.0, "states_at_fermi_level_with_spin_orbit_per_eV_per_atom": 0.38, "dimensions_of_bonding": 3, "is_polar": true, "nearest_neighbours_Å": {"In–Bi": 2.97, "Bi–Bi": 3.18, "Sr–Bi": 3.41, "Sr–In": 3.67}, "neighbours": {"Sr1": "10 Bi at 3.47 to 3.87 Å and 2 Sr at 4.22 Å", "Sr2": "10 Bi at 3.41 to 3.66 Å", "Sr3": "10 Bi at 3.44 to 3.74 Å and 2 Sr at 4.22 Å", "Sr4": "4 In at 3.67 Å and 6 Bi (4 at 3.73 and 2 at 4.05 Å) [2 more Bi at 4.22 Å]", "In": "5 Bi (1 at 2.97, 2 at 3.03 and 2 at 3.15 Å) and 4 Sr at 3.67 Å", "Bi1": "6 Bi (4 at 3.40 and 2 at 3.69 Å) and 4 Sr (2 at 3.54 and 2 at 3.59 Å)", "Bi2": "1 In at 2.97 Å, 2 Bi at 3.24 Å and 6 Sr (2 at 3.66 and 4 at 3.73 Å)", "Bi3": "2 Bi at 3.18 Å and 6 Sr (4 at 3.44 and 2 at 3.87 Å) [2 more Bi at 3.83 Å]", "Bi4": "2 In at 3.15 Å, 4 Bi at 3.39 Å and 4 Sr (2 at 3.72 and 2 at 4.05 Å)", "Bi5": "4 Bi (2 at 3.24 and 2 at 3.69 Å) and 4 Sr at 3.41 Å", "Bi6": "2 In at 3.03 Å (98° apart), 4 Bi at 3.39 Å and 2 Sr at 3.55 Å [2 more Sr at 4.22 Å]", "Bi7": "2 Bi at 3.18 Å and 6 Sr (4 at 3.47 and 2 at 3.74 Å)", "Bi8": "4 Bi at 3.40 Å and 4 Sr (2 at 3.51 and 2 at 3.62 Å)"}, "lowest_mixture_of_other_formulas": [{"formula": "Sr5In2Bi6", "space_group": "Pbam", "share_of_atoms": 0.5, "formation_energy_eV_per_atom": -0.859, "structure_is_from": "the Materials Project"}, {"formula": "SrBi2", "space_group": "P2_1/m", "share_of_atoms": 0.346, "formation_energy_eV_per_atom": -0.726, "structure_is_by_analogy": true}, {"formula": "Bi", "share_of_atoms": 0.154}], "energy_above_that_mixture_meV_per_atom": 77}, "notes_on_the_results": {"notes": ["No lower state came from starting with parallel or opposed spins."], "on_the_method": {"known_error": "On compounds with a large volume per atom in our tests, it missed measured formation enthalpies by 0.06 eV per atom and volumes by 1.7% on average. Its competing phases and elements may have used any of our builds. Put on one zero, their energies agreed within 0.13 meV per atom in nine of ten, but about one magnetic run in fifty ended in another state."}}, "run_times": {"relaxation_and_ground_state": ["The learned potential PET-MAD, first guess at the structure, which DFT may not use (13 atoms): 13 s on 4 vCPUs (AMD EPYC).", "r²SCAN+rVV10 single point, 3 runs (13 atoms): from 27 s (96 k-points, light settings) to 44 s (24 k-points, spin-polarised) on 4 vCPUs, summing to 1.7 min.", "r²SCAN+rVV10 single point, 8 runs: from 12 s (13 atoms, 84 k-points, spin-polarised, light settings) to 46 s (26 atoms, 48 k-points, spin-polarised, light settings) on 16 vCPUs, summing to 2.9 min.", "r²SCAN+rVV10 relaxation, 2 runs (13 atoms, 5 steps): 22 s (80 k-points) and 36 s (216 k-points) on 16 vCPUs (AMD EPYC).", "r²SCAN+rVV10 single point with band energies (13 atoms, 96 k-points, bands at 134 k-points): 34 s on 16 vCPUs (AMD EPYC).", "r²SCAN+rVV10 single point with density of states (13 atoms, 50 k-points, 400-point k-mesh for the density of states): 23 s on 16 vCPUs (AMD EPYC).", "r²SCAN+rVV10+SOC single point with density of states (13 atoms, 50 k-points, 400-point k-mesh for the density of states): 3.1 min on 16 vCPUs (Intel Xeon).", "Together these used 2.2 vCPU-hours."]}}